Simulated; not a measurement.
{"formula": "Y6NiS4", "space_group": "Cmcm", "property": "electric field gradients and quadrupole couplings", "method": {"name": "r²SCAN", "program": "our DFT code", "known_error": "These runs use our DFT code's usual PAW data, as the ground state did."}, "notes": ["The gradients are for atoms at rest. Vzz is the tensor's principal value of largest size. A coupling is the size of eQVzz/h, for the isotope's tabulated quadrupole moment Q (Stone, IAEA, INDC(NDS)-0833, 2021). A site's number counts its element's sites in the structure's order.", "The gradients are those of the magnetic state, whose order, uneven filling of the orbitals or slight distortion can give a site a gradient or an asymmetry that the structure's symmetry forbids. Where it makes a site's atoms differ, the largest is given. An NQR line leaves out the hyperfine field of that order, which would split it."], "caution": "Some of these results are doubtful; see the notes after them.", "values": {"sites": {"Y1": {"Vzz_1e21_V_per_m2": -1.07, "asymmetry": 0.61}, "Y2": {"Vzz_1e21_V_per_m2": 1.6, "asymmetry": 0.47}, "Y3": {"Vzz_1e21_V_per_m2": -0.44, "asymmetry": 0.36}, "Y4": {"Vzz_1e21_V_per_m2": 4.26, "asymmetry": 0.81}, "Ni": {"Vzz_1e21_V_per_m2": 4.87, "asymmetry": 0.87, "isotope": "61Ni", "quadrupole_coupling_size_MHz": 19.1, "highest_NQR_line_MHz": 10.7}, "S1": {"Vzz_1e21_V_per_m2": -0.46, "asymmetry": 0.42, "Vzz_axis": "at 39° to its shortest bond (to Y)", "isotope": "33S", "quadrupole_coupling_size_MHz": 0.772, "highest_NQR_line_MHz": 0.397}, "S2": {"Vzz_1e21_V_per_m2": 0.53, "asymmetry": 0.89, "Vzz_axis": "at 67° to its shortest bond (to Y)", "isotope": "33S", "quadrupole_coupling_size_MHz": 0.885, "highest_NQR_line_MHz": 0.498}}}, "structure": {"cell": {"a": 3.822, "b": 12.871, "c": 20.102}, "sites": [["Y", "4a", 0, 0, 0], ["Y", "4c", 0, 0.1783, 0.25], ["Y", "8f", 0, 0.2736, 0.5871], ["Y", "8f", 0, 0.4419, 0.1666], ["Ni", "4c", 0, 0.8352, 0.25], ["S", "8f", 0, 0.0859, 0.1245], ["S", "8f", 0, 0.3604, 0.0393]], "relaxed_in": "r²SCAN", "starting_structure": "a guess, made by putting other elements into another crystal's structure, and relaxing or resizing it with learned potentials"}, "ground_state": {"method": "r²SCAN", "program": "our DFT code", "energy_above_hull_meV_per_atom": 6, "magnetic_order": "ferromagnetic", "kind_of_order_is_decided_in_this_method": false}, "notes_on_the_results": {"notes": ["The gradient at Ni is less sure than the known error says. In our repeats of gradients over 0.3 × 10²¹ V/m² that passed our other checks, our DFT code's and VASP's sizes differed by over a quarter at 17 of 48 sites of Ni, against 4% of the sites of most other elements.", "At Y1, Y2, Y3, Y4 and Ni, a coarser mesh of k-points may change the gradient by up to a quarter, or by 0.04 × 10²¹ V/m² where it is small.", "Where the asymmetry is near 1, Vzz's sign and axis say little.", "The remaining notes are on the crystal's structure and ground state.", "The magnetic order is undecided, since a rougher run with opposed spins, which are slight within the atomic spheres, ended near or below parallel spins and wasn't followed up. DFT often gives a metal weak moments that the real one lacks, so this one's may not be real."]}, "run_times": {"this_property": ["Our DFT code, r²SCAN single point with electric field gradients (22 atoms, 480 k-points, spin-polarised): 6.6 min on 16 vCPUs (Intel Xeon).", "Our DFT code, r²SCAN single point with electric field gradients on a coarser k-mesh as a check (22 atoms, 216 k-points, spin-polarised): 4.3 min on 16 vCPUs (Intel Xeon).", "Together these used 2.9 vCPU-hours."]}}